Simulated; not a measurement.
{"series": "A radical breaks one of a surface atom's bonds (the etchant: H; the atom's end groups: F₃; the atom's bonds to the solid: 1; the atom that the radical attacks: its neighbour; the earlier steps: 2 × HF; the kind of bond: one to the solid)", "what_changes": "the surface and its site", "about": "These values are gathered from the members' own records, and the series may have further members that aren't given here. A pair of members is compared in the methods that have both. The methods disagree on it if two put it in opposite orders, each by more than any stated margin, and it's otherwise too close to tell if one is within that margin. Signs are counted likewise. A percentage is null where the mean size is within the margin. Agreement between methods doesn't show that they're right.", "quantities": [{"quantity": "the reaction energy, in eV", "methods_and_checks": ["Plane-wave PAW DFT on slabs in the DFT code, with no zero-point terms. A learned potential proposed the structures, r²SCAN+rVV10 converged them, and any other method is a single point on those. For five abstractions of H from silanes and germane by H or Br atoms in the gas, whose measured activation energies are 0.03 to 0.22 eV, r²SCAN+rVV10 and HSE06-D3(BJ) gave no barrier, and CCSD(T) on r²SCAN+rVV10's paths was 67% too low, so all missed our mark. The highest step of one atom's removal didn't predict the measured activation energies of eight whole etches of Si and SiO₂, and missed our mark. Three of those, all by halogens or their atoms, had a stage for which no path to a stable product was found, and the other five were off by 0.8 eV on average (about 80%). RPBE has no dispersion term, so can put a state that dispersion binds, as it does a large adsorbed molecule, far too high. The methods' agreement is therefore also counted without it."], "members": [{"member": "amorphous SiO₂ with 4.1 F per nm²; site 1; (*O)SiF₃; bond to *O (a back bond)", "note": "Its own record lists a doubt.", "r²SCAN+rVV10": 0.98, "HSE06-D3(BJ)": 0.98, "rev-vdW-DF2": 0.6, "RPBE": -0.01, "ωB97M-V": 1.1}, {"member": "β-Si₃N₄(0001) with 6.0 NH₂ and 6.0 NH per nm²; site 1; (*N)SiF₃; bond to *N (a back bond)", "note": "Its own record lists a doubt. This value counts from a form of the surface 0.13 eV below the prepared one in r²SCAN+rVV10. ", "r²SCAN+rVV10": 0.45, "HSE06-D3(BJ)": 0.5, "rev-vdW-DF2": 0.15, "RPBE": -0.4, "ωB97M-V": 0.62}], "agreement": {"margin": 0.03, "all methods but RPBE": {"on_each_member's_sign": {"agree": 2, "disagree": 0}, "on_each_pair's_order": {"agree": 1, "disagree": 0}}, "all methods": {"on_each_member's_sign": {"agree": 0, "disagree": 1, "too_close_to_tell": 1}, "on_each_pair's_order": {"agree": 1, "disagree": 0}}, "HSE06-D3(BJ) against r²SCAN+rVV10": {"on_each_member's_sign": {"agree": 2, "disagree": 0}, "on_each_pair's_order": {"agree": 1, "disagree": 0}, "mean_difference": 0.025, "mean_absolute_difference_as_percent_of_the_mean_size": 3.5, "mean_absolute_difference_in_changes_between_members_as_percent_of_their_mean_size": 9.4}, "rev-vdW-DF2 against r²SCAN+rVV10": {"on_each_member's_sign": {"agree": 2, "disagree": 0}, "on_each_pair's_order": {"agree": 1, "disagree": 0}, "mean_difference": -0.34, "mean_absolute_difference_as_percent_of_the_mean_size": 47.6, "mean_absolute_difference_in_changes_between_members_as_percent_of_their_mean_size": 15.1}, "ωB97M-V against r²SCAN+rVV10": {"on_each_member's_sign": {"agree": 2, "disagree": 0}, "on_each_pair's_order": {"agree": 1, "disagree": 0}, "mean_difference": 0.145, "mean_absolute_difference_as_percent_of_the_mean_size": 20.3, "mean_absolute_difference_in_changes_between_members_as_percent_of_their_mean_size": 9.4}, "RPBE against r²SCAN+rVV10": {"on_each_member's_sign": {"agree": 0, "disagree": 1, "too_close_to_tell": 1}, "on_each_pair's_order": {"agree": 1, "disagree": 0}, "mean_difference": -0.92, "mean_absolute_difference_as_percent_of_the_mean_size": 128.7, "mean_absolute_difference_in_changes_between_members_as_percent_of_their_mean_size": 26.4}}}]}